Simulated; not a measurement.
{"formula": "C9H12F9OP", "space_group": "R3c", "property": "orbital make-up of the electronic states", "method": {"name": "r²SCAN+rVV10, with Löwdin's projections of the states", "program": "our DFT code", "known_error": "In our tests on 61 crystals, our DFT code and VASP agreed within 0.05 eV on a centre and 1 point on a share nine times in ten, but another choice of orbitals often changes a share by 10 to 60% of itself, and typically moves a centre by 0.1 eV, or by 0.3 for an early metal's d and 0.7 for a metal's p."}, "notes": ["Our DFT code projects the states on free atoms' orbitals, made orthogonal by Löwdin's method, and our own script averages over energy, so counts and shares are approximate.", "A shell's centre is the mean energy of the middle 80% of its filled states, over all its element's atoms, and its marks are the means around their 10% and 90% points. Its count includes its share of the bonds, so a formally empty shell has one too.", "Energies are from the valence-band top, and states are counted down to −12 eV. A shell may have gaps between its marks, so its centre is a mean and needn't be a level. Weight in a distant band can pull a mark far out, and the centre too.", "The shares of the highest filled and the lowest empty state are means over any states that are degenerate with them. Those within 0.3 eV can differ, since a flatter band nearby can outweigh that state.", "The remaining notes are on the crystal's structure and ground state.", "In a crystal of molecules, the gap in r²SCAN+rVV10 was typically 35 to 45% narrower than by G₀W₀ in our tests."], "caution": "Some of these results are doubtful; see the notes after them.", "structure": {"cell": {"a": 14.804, "c": 9.759}, "sites": [["C", "18b", 0.0058, 0.115, 0], ["C", "18b", 0.0244, 0.447, 0.6531], ["C", "18b", 0.0844, 0.2138, 0.9253], ["H", "18b", 0.024, 0.1162, 0.1087], ["H", "18b", 0.0624, 0.2257, 0.4305], ["H", "18b", 0.0642, 0.2113, 0.8172], ["H", "18b", 0.1777, 0.0721, 0.993], ["P", "6a", 0, 0, 0.4269], ["O", "6a", 0, 0, 0.2737], ["F", "18b", 0.0125, 0.4622, 0.7871], ["F", "18b", 0.0263, 0.3569, 0.6462], ["F", "18b", 0.1606, 0.3971, 0.9227]], "relaxed_in": "r²SCAN+rVV10", "starting_structure": "a measured one from the Crystallography Open Database"}, "values": {"filled_shells": {"C 2p": {"electrons_per_atom": 2.6, "centre_eV": -4.85, "lower_mark_eV": -9.0, "upper_mark_eV": -2.0}, "H 1s": {"electrons_per_atom": 0.7, "centre_eV": -4.73, "lower_mark_eV": -9.7, "upper_mark_eV": -2.3}, "P 3p": {"electrons_per_atom": 1.9, "centre_eV": -4.41, "lower_mark_eV": -10.8, "upper_mark_eV": -2.0}, "O 2p": {"electrons_per_atom": 5.0, "centre_eV": -1.26, "lower_mark_eV": -4.3, "upper_mark_eV": 0.0}, "F 2p": {"electrons_per_atom": 5.3, "centre_eV": -5.31, "lower_mark_eV": -9.1, "upper_mark_eV": -3.3}}, "shares_within_0.3_eV_of_the_valence_band_top_percent": {"O 2p": 67, "C 2p": 24, "H 1s": 3, "F 2p": 1, "the rest": 6}, "shares_within_0.3_eV_of_the_conduction_band_bottom_percent": {"H 1s": 35, "C 2p": 11, "P 3p": 5, "F 2p": 2, "O 2p": 1, "the rest": 46}, "shares_of_the_highest_filled_state_percent": {"O 2p": 66, "C 2p": 25, "H 1s": 3, "F 2p": 1, "the rest": 5}, "shares_of_the_lowest_empty_state_percent": {"H 1s": 37, "C 2p": 10, "P 3p": 5, "F 2p": 2, "O 2p": 1, "the rest": 46}}, "ground_state": {"method": "r²SCAN+rVV10", "program": "our DFT code", "energy_above_hull_meV_per_atom": 212, "magnetic_order": "none"}, "notes_on_the_results": {"notes": ["What a shell has below the lowest energy that is counted, as in the 2s bands of N, O and F, is left out, so its count can be short. That limit may run through a band here, so the marks and centres of P 3p may depend on it.", "The rest of the states lies in shells that aren't named, such as most elements' outer s, or in no orbital, as between the atoms. At the conduction-band bottom it is so large that the named shells are a poor description.", "The remaining notes are on the crystal's structure and ground state.", "The crystal's relaxation moved far from the starting structure.", "Its volume ends 10% smaller than in the measured structure from which it began. The calculation leaves out thermal and zero-point expansion."]}, "run_times": {"this_property": ["Our DFT code, r²SCAN+rVV10 single point with density of states (64 atoms, 4×4×4 k-mesh, 7×7×7 k-mesh for the density of states): 76 s on 16 vCPUs (AMD EPYC)."]}}